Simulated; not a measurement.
{"formula": "LaCoPdSi2", "space_group": "I-4m2", "property": "orbital make-up of the electronic states", "method": {"name": "r²SCAN, with Löwdin's projections of the states", "program": "our DFT code", "known_error": "In our tests on 61 crystals, our DFT code and VASP agreed within 0.05 eV on a centre and 1 point on a share nine times in ten, but another choice of orbitals often changes a share by 10 to 60% of itself, and typically moves a centre by 0.1 eV, or by 0.3 for an early metal's d and 0.7 for a metal's p."}, "notes": ["Our DFT code projects the states on free atoms' orbitals, made orthogonal by Löwdin's method, and our own script averages over energy, so counts and shares are approximate.", "A shell's centre is the mean energy of the middle 80% of its filled states, over all its element's atoms, and its marks are the means around their 10% and 90% points. Its count includes its share of the bonds, so a formally empty shell has one too.", "Energies are from the Fermi level, and states are counted down to −12 eV, or −17 for La 5d and Si 3p. A shell may have gaps between its marks, so its centre is a mean and needn't be a level. Weight in a distant band can pull a mark far out, and the centre too.", "Densities of states are of both spins, and are converged to about 5%, except beside narrow peaks and in dips. Those at the Fermi level are averaged over about 0.1 eV, so beside a steep edge they take in its tail.", "The rest of the states lies in shells that aren't named, such as most elements' outer s, or in no orbital, as between the atoms. Most metals' empty p shells aren't projected on, so their neighbours' counts and shares take in part of that weight.", "The d shell of La is wide enough to take in part of the neighbours' states, so its weight in the filled states and at the Fermi level can be too high.", "The f shell of La is empty in the free atom, so its count is mixed in from other states, and its weight in the filled states and at the Fermi level depends much on the projection.", "The remaining notes are on the crystal's structure and ground state.", "r²SCAN puts the magnetic metals Cr, Fe and Co too low in energy beside many of their compounds, so one that has been made can seem unstable, most of all where that element is among its competing phases.", "r²SCAN can give a metal moments that are too large, or that the real one lacks, and can choose the wrong order."], "caution": "The crystal's structure or ground state is in some doubt; see the notes after the results.", "structure": {"cell": {"a": 4.182, "c": 9.97}, "sites": [["La", "2a", 0, 0, 0], ["Co", "2c", 0, 0.5, 0.25], ["Pd", "2d", 0, 0.5, 0.75], ["Si", "4e", 0, 0, 0.3726]], "relaxed_in": "r²SCAN", "starting_structure": "a calculated one from the Open Quantum Materials Database"}, "values": {"filled_shells": {"La 5d": {"electrons_per_atom": 2.3, "centre_eV": -2.65, "lower_mark_eV": -7.9, "upper_mark_eV": -0.3}, "La 4f": {"electrons_per_atom": 0.2, "centre_eV": -2.11, "lower_mark_eV": -5.7, "upper_mark_eV": -0.3}, "Co 3d": {"electrons_per_atom": 7.8, "centre_eV": -2.24, "lower_mark_eV": -3.8, "upper_mark_eV": -0.8}, "Pd 4d": {"electrons_per_atom": 9.2, "centre_eV": -4.08, "lower_mark_eV": -5.6, "upper_mark_eV": -2.1}, "Si 3p": {"electrons_per_atom": 3.0, "centre_eV": -3.26, "lower_mark_eV": -6.6, "upper_mark_eV": -0.8}}, "states_at_the_fermi_level_per_eV_per_atom": 0.4, "mean_states_per_eV_per_atom_in_ranges_from_the_fermi_level": {"−1.5 to 0 eV": 0.75, "−0.3 to 0 eV": 0.46, "0 to 0.3 eV": 0.41, "0 to 1.5 eV": 0.45}, "shares_at_the_fermi_level_percent": {"Co 3d": 26, "La 5d": 26, "Si 3p": 24, "Pd 4d": 9, "La 4f": 3, "the rest": 11}, "states_at_the_fermi_level_per_eV_per_atom_of_its_element": {"La 5d": 0.53, "La 4f": 0.066, "Co 3d": 0.53, "Pd 4d": 0.18, "Si 3p": 0.24}}, "ground_state": {"method": "r²SCAN", "program": "our DFT code", "energy_above_hull_meV_per_atom": 15, "magnetic_order": "antiferromagnetic", "kind_of_order_is_decided_in_this_method": false}, "notes_on_the_results": {"notes": ["Within 1.5 eV of the Fermi level the density of states, per eV and atom and averaged over about 0.1 eV, is highest (1.14) at −1.15 eV. It stays above half of that from −2.38 to −0.28 eV, which reaches beyond those 1.5 eV. Within 1.5 eV of the Fermi level it is lowest (0.33) at the upper end of that range.", "The remaining notes are on the crystal's structure and ground state.", "The magnetic order is undecided, since the lowest states are too close to rank with confidence."]}, "run_times": {"this_property": ["Our DFT code, r²SCAN single point with density of states (10 atoms, 294 k-points, 1,859-point k-mesh for the density of states, spin-polarised): 89 s on 16 vCPUs (AMD EPYC)."]}}